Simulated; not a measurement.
{"formula": "Ni2Rh6Pd", "space_group": "C2/m", "property": "orbital make-up of the electronic states", "method": {"name": "r²SCAN, with Löwdin's projections of the states", "program": "our DFT code", "known_error": "In our tests on 61 crystals, our DFT code and VASP agreed within 0.05 eV on a centre and 1 point on a share nine times in ten, but another choice of orbitals often changes a share by 10 to 60% of itself, and typically moves a centre by 0.1 eV, or by 0.3 for an early metal's d and 0.7 for a metal's p."}, "notes": ["Our DFT code projects the states on free atoms' orbitals, made orthogonal by Löwdin's method, and our own script averages over energy, so counts and shares are approximate.", "A shell's centre is the mean energy of the middle 80% of its filled states, over all its element's atoms, and its marks are the means around their 10% and 90% points. Its count includes its share of the bonds, so a formally empty shell has one too.", "Energies are from the Fermi level, and states are counted down to −12 eV. A shell may have gaps between its marks, so its centre is a mean and needn't be a level. Weight in a distant band can pull a mark far out, and the centre too.", "Densities of states are of both spins, and are converged to about 5%, except beside narrow peaks and in dips. Those at the Fermi level are averaged over about 0.1 eV, so beside a steep edge they take in its tail.", "The rest of the states lies in shells that aren't named, such as most elements' outer s, or in no orbital, as between the atoms. Most metals' empty p shells aren't projected on, so their neighbours' counts and shares take in part of that weight.", "The remaining notes are on the crystal's structure and ground state.", "r²SCAN can give a metal moments that are too large, or that the real one lacks, and can choose the wrong order."], "values": {"filled_shells": {"Ni 3d": {"electrons_per_atom": 8.7, "centre_eV": -2.11, "lower_mark_eV": -4.2, "upper_mark_eV": -0.6}, "Rh 4d": {"electrons_per_atom": 8.2, "centre_eV": -2.99, "lower_mark_eV": -5.4, "upper_mark_eV": -0.6}, "Pd 4d": {"electrons_per_atom": 9.2, "centre_eV": -3.44, "lower_mark_eV": -5.4, "upper_mark_eV": -1.1}}, "states_at_the_fermi_level_per_eV_per_atom": 1.48, "mean_states_per_eV_per_atom_in_ranges_from_the_fermi_level": {"−1.5 to 0 eV": 1.51, "−0.3 to 0 eV": 1.42, "0 to 0.3 eV": 1.25, "0 to 1.5 eV": 0.89}, "shares_at_the_fermi_level_percent": {"Rh 4d": 71, "Ni 3d": 19, "Pd 4d": 6, "the rest": 5}, "states_at_the_fermi_level_per_eV_per_atom_of_its_element": {"Ni 3d": 1.26, "Rh 4d": 1.56, "Pd 4d": 0.75}}, "structure": {"cell": {"a": 11.345, "b": 3.756, "c": 5.953, "beta": 108.87}, "sites": [["Ni", "4i", 0.4454, 0, 0.663], ["Rh", "4i", 0.1089, 0, 0.6571], ["Rh", "4i", 0.2246, 0, 0.3372], ["Rh", "4i", 0.3321, 0, 0.0011], ["Pd", "2a", 0, 0, 0]], "relaxed_in": "r²SCAN", "starting_structure": "a calculated one from the Alexandria database"}, "ground_state": {"method": "r²SCAN", "program": "our DFT code", "energy_above_hull_meV_per_atom": 62, "magnetic_order": "ferromagnetic"}, "notes_on_the_results": {"notes": ["Within 1.5 eV of the Fermi level the density of states, per eV and atom and averaged over about 0.1 eV, is highest (1.70) at the lower end of that range. Within 1.5 eV of the Fermi level it is lowest (0.26) at the upper end of that range."]}, "run_times": {"this_property": ["Our DFT code, r²SCAN single point with density of states (9 atoms, 700 k-points, 4,332-point k-mesh for the density of states, spin-polarised): 2.5 min on 16 vCPUs (AMD EPYC)."]}}